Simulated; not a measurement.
{"formula": "K2CuF4", "space_group": "Cmce", "property": "magnetic ground state among collinear orders", "method": {"name": "r²SCAN", "program": "dft", "known_error": "On insulators without a U in our tests, it told rightly whether a magnet has a net moment or is an antiferromagnet in 124 of 135, missed measured ordered moments by 0.4 μB on average, and gave an order to 9 of 22 that really have none. Its competing phases and elements may have used one too. Put on one zero, their energies agreed within 0.13 meV per atom in nine of ten, but about one magnetic run in fifty ended in another state."}, "notes": ["The moments are spins alone, and a site's is that within a sphere whose radius is about 0.4 of its atom's shortest bond.", "A label such as F1 counts that element's sites, in the structure's order."], "caution": "Some of these results are doubtful; see the notes after them.", "structure": {"cell": {"a": 12.695, "b": 5.835, "c": 5.835}, "sites": [["K", "8d", 0.3584, 0, 0], ["Cu", "4a", 0, 0, 0], ["F", "8d", 0.1531, 0, 0], ["F", "8f", 0, 0.2304, 0.2304]], "relaxed_in": "r²SCAN", "starting_structure": "a measured one from the Crystallography Open Database"}, "values": {"magnetic_order": "ferromagnetic", "kind_of_order_is_decided_in_this_method": false, "net_moment_μB_per_formula_unit": 1.0, "magnetisation_T": 0.11, "site_moments_μB": {"Cu": 0.76, "F1": 0.06, "F2": 0.06}, "list_of_orders": [{"order": "parallel spins", "energy_meV_per_magnetic_atom": 0}, {"order": "spins opposed in none of the Cu–Cu pairs at 4.13 Å and all at 6.99 Å", "energy_meV_per_magnetic_atom": 0.0}, {"order": "spins opposed in 1/4 of the Cu–Cu pairs at 4.13 Å and 1/4 at 6.99 Å", "energy_meV_per_magnetic_atom": 6.4}, {"order": "spins opposed in half of the Cu–Cu pairs at 4.13 Å and 1/4 at 6.99 Å", "energy_meV_per_magnetic_atom": 12.4}, {"order": "spins opposed in all of the Cu–Cu pairs at 4.13 Å and half at 6.99 Å", "energy_meV_per_magnetic_atom": 27}]}, "measured": ["The measured magnetic order is ferromagnetic, at low temperature (quoted by McLain et al., arXiv:cond-mat/0509194, 2005).", "A real order can be non-collinear, or repeat over a longer distance than any of the few arrangements that are calculated."], "ground_state": {"method": "r²SCAN", "program": "dft", "energy_above_hull_meV_per_atom": 0}, "notes_on_the_results": {"notes": ["By their coarse meshes of k-points, the list's energies can be several meV off.", "The magnetic order is undecided, since the lowest states are too close to rank with confidence. One of them has opposed spins and no net moment, and the values are for another. The pairs that F bridges at over 140° are Cu–F–Cu at 4.13 Å (180°).", "This is the lowest state found from ten collinear starts. The list's distances and energies, per Cu, are from rougher runs with fewer k-points, on the structure relaxed from parallel spins. With the full k-points, and relaxed only where that promised a gain, the best other state lies within 0.1 meV per Cu of it. The list leaves out further states, from +12.4 up.", "Without a U, the gap in r²SCAN of a compound with moments on an open d shell can be several times too narrow."]}}